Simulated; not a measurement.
{"formula": "LiCoCrO4", "space_group": "C2/c", "property": "band gap", "method": {"name": "HSE06, without phonons or spin–orbit coupling", "program": "dft", "known_error": "In our tests on 44 magnetic insulators of 3d metals, HSE06 missed the measured gap, mostly an edge of absorption, by 0.7 eV on average, and was usually too wide."}, "notes": ["Whether the gap is direct is judged in the zone of the magnetic cell, which is twice as large as the crystal's primitive cell and folds its bands.", "The remaining notes are on the crystal's structure and ground state.", "r²SCAN+U can choose the wrong magnetic order, or give one to a crystal that really has none."], "caution": "The crystal's structure or ground state is in some doubt; see the notes after the results.", "values": {"band_gap_eV": 1.85, "gap_type": "indirect", "least_direct_gap_eV": 2.0, "sizes_of_the_largest_moments_within_atomic_spheres_μB": {"Cr": 2.4, "Co": 1.08}}, "structure": {"cell": {"a": 8.092, "b": 8.082, "c": 5.719, "beta": 134.03}, "sites": [["Li", "4e", 0, 0.3668, 0.25], ["Co", "4a", 0, 0, 0], ["Cr", "4c", 0.25, 0.25, 0], ["O", "8f", 0.0041, 0.2305, 0.5244], ["O", "8f", 0.2166, 0.0068, 0.9691]], "relaxed_in": "r²SCAN+U (U = 2.3 eV on Co and 1 eV on Cr)", "starting_structure": "a calculated one from the Materials Project"}, "ground_state": {"method": "r²SCAN+U", "program": "dft", "energy_above_hull_meV_per_atom": 95, "band_gap_eV": 0.9, "magnetic_order": "antiferromagnetic", "kind_of_order_is_decided_in_this_method": false}, "notes_on_the_results": {"notes": ["HSE06's result is from a start with the d or f orbitals filled another way.", "From the usual start a spin shrank or turned over, and the run ended 20 meV per atom higher, with no atom moved.", "The remaining notes are on the crystal's structure and ground state.", "The crystal's structure is within 0.1 Å of space group Imma.", "The crystal's relaxation began in space group P-1 with 14 atoms in the primitive cell, and ended within 0.03 Å of the higher symmetry of space group C2/c.", "Another structure of this formula, one from the Materials Project in space group C2/c, which starts out like the crystal and relaxes to a lower minimum that is 2% smaller in volume, lies 19 meV per atom below the crystal.", "In its magnetic order, a distortion shifts atoms by up to 0.01 Å, which is averaged out in the structure that is given."]}, "run_times": {"this_property": ["HSE06 single point with band energies, 2 runs (28 atoms, 24 k-points, bands at 6 k-points, spin-polarised): 2.9 to 8.2 min each on 16 vCPUs (Intel Xeon).", "PBEsol+U single point, 2 runs (28 atoms, 8 k-points, spin-polarised): 32 to 45 s each on 4 vCPUs (Intel Xeon).", "PBEsol+U search for the lowest filling of the orbitals (28 atoms, 8 k-points, spin-polarised, light settings): 6.3 min on 4 vCPUs (Intel Xeon).", "Together these used 3.5 vCPU-hours."]}}